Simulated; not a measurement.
{"formula": "Cd7ZnTe8", "space_group": "F-43m", "property": "point defect", "of": {"defect": "Li on Zn's site"}, "method": {"name": "DD-RSH-CAM supercell at one k-point, with the atoms held where r²SCAN+rVV10 left them after a search in PBEsol, and corrected for its size", "program": "VASP 6.6.1, with our DFT code for the band gap and the permittivities, and pydefect 0.10.1 for the correction", "known_error": "Four deep acceptors' levels were 0.4 to 1.2 eV deeper than measured."}, "notes": ["Charges from +1 to −1 were calculated, in a supercell of 64 atoms whose images lie 12.9 Å apart. There, at one mean-value k-point, away from Γ, VASP relaxed seven defect structures with PBEsol, and then, with r²SCAN+rVV10, the best at each charge that the defect held. A relaxation stops, often at its first step in the second functional, once it is predicted to gain under 4 meV more in the first or 8 meV in the second, and that gain is counted. One that runs out of steps may have up to 50 meV left. The size correction (after Kumagai and Oba) uses a static permittivity of 10.5.", "Only the nearest neighbours are listed, so longer bonds may be left out.", "A shallow level's depth isn't the hybrid's own, since the model takes its mass and permittivity from the study in r²SCAN.", "The remaining notes are on the crystal's structure and ground state.", "Without spin–orbit coupling, a narrow gap in r²SCAN+rVV10 of a compound of Sb, Te, Hg or Tl can be too wide as well as too narrow.", "With spin–orbit coupling a gap in r²SCAN+rVV10 is usually too narrow, so it needn't be nearer the real one than the gap without."], "caution": "Some of these results are doubtful; see the notes after them.", "structure": {"cell": {"a": 12.924}, "sites": [["Cd", "4a", 0, 0, 0], ["Cd", "24g", 0.0015, 0.25, 0.25], ["Zn", "4b", 0.5, 0.5, 0.5], ["Te", "16e", 0.3804, 0.3804, 0.3804], ["Te", "16e", 0.8749, 0.8749, 0.8749]], "relaxed_in": "r²SCAN+rVV10", "starting_structure": "an ordered model of a disordered alloy, made by putting other elements into a structure from the Materials Project or the Crystallography Open Database and relaxing it with the learned potential PET-OMat"}, "values": {"host_band_gap_eV": 2.01, "stable_charges": [0, -1], "transition_levels": [{"charges": "0/-1", "above_valence_band_eV": 0.08, "below_conduction_band_eV": 1.93, "kind": "shallow acceptor"}]}, "ground_state": {"method": "r²SCAN+rVV10", "program": "our DFT code", "energy_above_hull_meV_per_atom": 7, "magnetic_order": "none"}, "notes_on_the_results": {"notes": ["VASP then ran DD-RSH-CAM on three of the defect's structures and on the perfect cell, with the atoms held. Those are the states that were stable in r²SCAN or might become so, and the hybrid hasn't tested any other charge. The valence-band top is the perfect cell's highest level, moved by r²SCAN's step from its k-point to the true top, and the gap of 2.0 eV is DD-RSH-CAM's by our DFT code. These values leave out spin–orbit coupling, which narrows the ground state's gap by 0.26 eV. DD-RSH-CAM's share of exact exchange falls from 100% at short range to 13% at long range, which is the inverse of the crystal's electronic permittivity, and is half way between at 0.4 Å.", "As the Fermi level rises through the gap, the defect's charge goes from 0 to −1. (0/−1) is shallow: no deeper state of its hole was found, and a hydrogen-like model with a calculated band mass of 0.63 free-electron masses binds it by roughly 0.078 eV. No positive state was found to be stable in the gap (though the crossing (+1/−1) lies only 0.03 eV inside the valence band).", "Counting from the valence-band top, the study from r²SCAN+rVV10's energies, in HSE06's gap of 1.6 eV, has (0/−1) shallow, about 0.078 eV from the valence-band top by a hydrogen-like model.", "At a charge of −1, it has 4 Te at 2.75 Å, where Zn had 4 Te at 2.68 Å.", "In DD-RSH-CAM some of the charge is in a band at a charge of 0, so that state is left out.", "These further numbers aren't settled. A state at a charge of 0 isn't counted, since some of the charge is in a band. If it is counted, then by DD-RSH-CAM's own states, at +1, 0 and −1, (0/−1) lies 0.23 eV above the valence-band top. The energy of so spread a hole depends on the cell. At its one k-point, the perfect crystal's highest filled level lies 0.11 eV below the valence-band top, and the hole gains up to 0.18 eV by exchange with itself.", "The remaining notes are on the crystal's structure and ground state.", "The ground state's band edges weren't searched for again with spin–orbit coupling, so its gap with that may be too wide."]}, "run_times": {"this_property": ["Our DFT code, r²SCAN DFPT permittivity and Born charges with their ground state (16 atoms, 4×4×4 k-mesh, 4×4×4 k-mesh for the density and further k-points of its own for the field's response): 60 s on 16 vCPUs (AMD EPYC).", "Our DFT code, RPA@r²SCAN dielectric matrix at one q-point with its ground state (16 atoms, 1 k-point, 2,251 empty bands, 100 eV screening cutoff): 69 s on 16 vCPUs (AMD EPYC).", "Our DFT code, DD-RSH-CAM single point (16 atoms, 3×3×3 k-mesh): 85 s on 16 vCPUs (AMD EPYC).", "Our DFT code, r²SCAN single point, 2 runs (16 atoms): 9 s (16 k-points) and 15 s (4×4×4 k-mesh) on 4 vCPUs (AMD EPYC).", "Our DFT code, r²SCAN single point with band energies, 3 runs (16 atoms): from 8 s (16 k-points, bands at 2 k-points) to 26 s (16 k-points, bands at 22 k-points) on 4 vCPUs (AMD EPYC), summing to 53 s.", "Our DFT code, HSE06 single point (16 atoms, 3×3×3 k-mesh): 67 s on 16 vCPUs (AMD EPYC).", "Our DFT code, r²SCAN DFPT Γ-point phonons, permittivity and Born charges with their ground state (16 atoms, 4×4×4 k-mesh, 4×4×4 k-mesh for the density and further k-points of its own for the field's response): 3.0 min on 16 vCPUs (AMD EPYC).", "pydefect, finite-size charge corrections, 8 runs: 2 to 3 s each on 4 vCPUs, summing to 18 s.", "Its runs, timed or not, include those on the perfect crystal, and the semilocal search for the defect's structures."]}}